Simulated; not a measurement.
{"formula": "Ba2TiGe2O8", "space_group": "P4bm", "property": "phonon spectrum", "method": {"name": "harmonic phonons by finite displacements in r²SCAN", "program": "Our DFT code for the forces and phonopy 4.13 for the interpolation, with our own scripts for the force constants and sums", "known_error": "In our tests of r²SCAN, 11 of 136 crystals with a measured structure had an imaginary mode, and in 7 crystals whose lowest mode was at 20i to 73i cm⁻¹, VASP's lay within 9 cm⁻¹ of it."}, "notes": ["The force constants are from frozen waves at 6 distinct wavevectors, on a superlattice that is at least 10 Å across.", "The LO–TO splitting is from Born charges and ε∞ found by perturbation theory in our DFT code with r²SCAN.", "The optical frequencies at Γ are without the shift of the longitudinal modes.", "The zone's boundary is listed only where a wave doubles the cell.", "A negative frequency is an imaginary one.", "The remaining notes are on the crystal's structure and ground state.", "A measured crystal that otherwise matches it is reported with a distortion to a lower symmetry, which the calculated one lacks.", "In a wide-gap oxide of Ti, V, Nb, Ta, Mo or W, the gap in r²SCAN is typically 0 to 15% below the measured edge of absorption, by our tests."], "caution": "Some of these results are doubtful; see the notes after them.", "structure": {"cell": {"a": 8.762, "c": 5.365}, "sites": [["Ba", "4c", 0.172, 0.672, 0], ["Ti", "2a", 0, 0, 0.4425], ["Ge", "4c", 0.3681, 0.8681, 0.4784], ["O", "2a", 0, 0, 0.7568], ["O", "2b", 0.5, 0, 0.3414], ["O", "4c", 0.3729, 0.8729, 0.7972], ["O", "8d", 0.0806, 0.1985, 0.3296]], "relaxed_in": "r²SCAN", "starting_structure": "a measured one from the Crystallography Open Database"}, "values": {"has_imaginary_modes": true, "most_imaginary_frequency_cm-1": -52, "most_imaginary_at": "A", "highest_frequency_cm-1": 941, "optical_frequencies_at_gamma_cm-1": [34, 35, 35, 50, 71, 71, 75, 89, 91, 96, 96, 108, 108, 112, 118, 132, 132, 133, 137, 137, 152, 152, 170, 170, 171, 171, 183, 196, 197, 216, 226, 226, 238, 253, 253, 277, 292, 292, 307, 307, 313, 340, 342, 350, 350, 358, 363, 376, 376, 381, 442, 442, 448, 458, 468, 480, 480, 506, 509, 710, 741, 741, 743, 743, 787, 787, 790, 796, 813, 840, 857, 879, 879, 900, 900], "highest_longitudinal_frequency_at_gamma_cm-1": 935, "frequencies_at_zone_boundary_cm-1": {"A": [-52, -52, 13, 13, 54, 54, 74, 74, 85, 85, 90, 90, 90, 90, 96, 96, 118, 118, 119, 119, 122, 122, 125, 125, 158, 158, 181, 181, 190, 190, 196, 196, 211, 211, 236, 236, 259, 259, 275, 275, 286, 286, 319, 319, 348, 348, 351, 351, 379, 379, 381, 381, 401, 401, 430, 430, 466, 466, 482, 482, 521, 521, 719, 719, 741, 741, 786, 786, 808, 808, 811, 811, 838, 838, 868, 868, 928, 928], "M": [-43, -43, 35, 35, 51, 51, 51, 51, 71, 71, 88, 88, 88, 88, 112, 112, 127, 127, 128, 128, 139, 139, 142, 142, 146, 146, 178, 178, 205, 205, 210, 210, 211, 211, 241, 241, 262, 262, 262, 262, 283, 283, 316, 316, 344, 344, 354, 354, 380, 380, 393, 393, 426, 426, 433, 433, 470, 470, 488, 488, 508, 508, 719, 719, 741, 741, 784, 784, 795, 795, 838, 838, 851, 851, 870, 870, 901, 901], "R": [-37, -37, 23, 23, 56, 56, 75, 75, 80, 80, 85, 85, 94, 94, 104, 104, 114, 114, 118, 118, 124, 124, 137, 137, 143, 143, 167, 167, 182, 182, 204, 204, 218, 218, 242, 242, 254, 254, 269, 269, 290, 290, 327, 327, 347, 347, 358, 358, 363, 363, 384, 384, 400, 400, 439, 439, 460, 460, 476, 476, 525, 525, 720, 720, 742, 742, 784, 784, 794, 794, 815, 815, 839, 839, 871, 871, 930, 930], "Z": [-19, -19, 22, 31, 62, 62, 73, 76, 76, 77, 80, 80, 88, 102, 111, 111, 111, 115, 120, 120, 131, 131, 132, 132, 146, 167, 167, 171, 177, 177, 189, 191, 202, 217, 217, 227, 260, 260, 273, 300, 300, 306, 315, 315, 348, 350, 354, 354, 358, 364, 378, 378, 378, 439, 439, 443, 450, 463, 463, 473, 514, 544, 710, 741, 741, 743, 743, 791, 796, 796, 815, 817, 819, 858, 871, 871, 923, 941], "X": [-12, -12, 32, 32, 44, 44, 63, 63, 67, 67, 85, 85, 97, 97, 106, 106, 121, 121, 129, 129, 135, 135, 143, 143, 153, 153, 165, 165, 195, 195, 216, 216, 226, 226, 239, 239, 252, 252, 268, 268, 277, 277, 330, 330, 351, 351, 359, 359, 365, 365, 390, 390, 410, 410, 457, 457, 473, 473, 480, 480, 507, 507, 722, 722, 742, 742, 786, 786, 794, 794, 833, 833, 846, 846, 877, 877, 901, 901]}, "dispersion_cm-1": {"(ζ, 0, 0)": {"ζ = 0": [0, 0, 0, 34, 35, 50, 56, 71, 74, 75, 89, 91, 96, 96, 108, 112, 115, 118, 132, 133, 133, 137, 137, 152, 152, 170, 170, 171, 173, 183, 196, 197, 216, 226, 227, 238, 253, 253, 277, 292, 301, 307, 313, 340, 342, 350, 350, 358, 363, 364, 376, 381, 408, 442, 448, 458, 464, 468, 480, 485, 506, 509, 710, 741, 742, 743, 786, 787, 790, 796, 813, 837, 840, 857, 879, 880, 900, 900], "ζ = 1/4*": [-26, 17, 27, 34, 41, 49, 60, 62, 70, 75, 80, 88, 99, 102, 107, 112, 113, 119, 128, 130, 132, 141, 145, 145, 153, 153, 168, 170, 188, 188, 203, 213, 216, 223, 230, 239, 255, 257, 273, 274, 290, 291, 326, 337, 345, 350, 356, 356, 362, 370, 378, 385, 407, 428, 452, 462, 465, 473, 481, 482, 506, 508, 713, 734, 742, 743, 786, 786, 792, 795, 822, 836, 840, 855, 878, 878, 900, 901], "ζ = 1/3*": [-35, 21, 30, 36, 46, 54, 57, 63, 69, 73, 80, 87, 96, 101, 103, 112, 115, 124, 125, 131, 131, 141, 144, 144, 151, 153, 166, 169, 190, 195, 208, 215, 219, 223, 232, 239, 257, 257, 266, 271, 284, 286, 328, 334, 347, 350, 356, 360, 364, 366, 383, 387, 407, 421, 454, 461, 468, 474, 480, 481, 506, 508, 715, 730, 742, 743, 786, 786, 793, 795, 827, 836, 841, 853, 877, 878, 900, 901], "ζ = 1/2": [-12, -12, 32, 32, 44, 44, 63, 63, 67, 67, 85, 85, 97, 97, 106, 106, 121, 121, 129, 129, 135, 135, 143, 143, 153, 153, 165, 165, 195, 195, 216, 216, 226, 226, 239, 239, 252, 252, 268, 268, 277, 277, 330, 330, 351, 351, 359, 359, 365, 365, 390, 390, 410, 410, 457, 457, 473, 473, 480, 480, 507, 507, 722, 722, 742, 742, 786, 786, 794, 794, 833, 833, 846, 846, 877, 877, 901, 901]}, "(ζ, ζ, 0)": {"ζ = 0": [0, 0, 0, 34, 35, 50, 56, 71, 74, 75, 89, 91, 96, 96, 108, 112, 115, 118, 132, 133, 133, 137, 137, 152, 152, 170, 170, 171, 173, 183, 196, 197, 216, 226, 227, 238, 253, 253, 277, 292, 301, 307, 313, 340, 342, 350, 350, 358, 363, 364, 376, 381, 408, 442, 448, 458, 464, 468, 480, 485, 506, 509, 710, 741, 742, 743, 786, 787, 790, 796, 813, 837, 840, 857, 879, 880, 900, 900], "ζ = 1/4*": [-54, 24, 28, 33, 49, 50, 57, 66, 73, 73, 80, 92, 97, 101, 104, 110, 119, 122, 126, 129, 139, 140, 141, 142, 147, 153, 169, 173, 191, 194, 207, 212, 222, 224, 226, 245, 248, 256, 266, 279, 293, 294, 319, 321, 341, 348, 350, 354, 377, 380, 384, 387, 407, 436, 436, 453, 468, 474, 481, 488, 506, 508, 714, 730, 741, 743, 785, 786, 793, 795, 828, 839, 840, 854, 874, 877, 901, 901], "ζ = 7/24*": [-57, 26, 32, 33, 45, 52, 56, 67, 70, 72, 78, 86, 99, 101, 104, 112, 120, 121, 126, 132, 138, 139, 141, 141, 146, 151, 170, 174, 193, 197, 209, 211, 221, 224, 229, 242, 248, 257, 267, 276, 293, 293, 317, 317, 342, 347, 351, 354, 378, 381, 389, 391, 405, 432, 435, 453, 468, 472, 483, 488, 507, 508, 715, 727, 741, 742, 784, 785, 793, 795, 832, 839, 841, 854, 873, 876, 901, 901], "ζ = 1/2": [-43, -43, 35, 35, 51, 51, 51, 51, 71, 71, 88, 88, 88, 88, 112, 112, 127, 127, 128, 128, 139, 139, 142, 142, 146, 146, 178, 178, 205, 205, 210, 210, 211, 211, 241, 241, 262, 262, 262, 262, 283, 283, 316, 316, 344, 344, 354, 354, 380, 380, 393, 393, 426, 426, 433, 433, 470, 470, 488, 488, 508, 508, 719, 719, 741, 741, 784, 784, 795, 795, 838, 838, 851, 851, 870, 870, 901, 901]}, "(0, 0, ζ)": {"ζ = 0": [0, 0, 0, 34, 35, 35, 50, 71, 71, 75, 89, 92, 96, 96, 108, 108, 112, 132, 132, 133, 137, 137, 152, 152, 157, 170, 170, 171, 171, 183, 196, 204, 216, 226, 226, 239, 253, 253, 277, 292, 292, 307, 307, 313, 340, 342, 350, 350, 358, 363, 376, 376, 381, 442, 442, 448, 458, 473, 480, 480, 506, 543, 710, 741, 741, 743, 743, 787, 787, 790, 812, 813, 840, 866, 879, 879, 900, 935], "ζ = 1/4*": [-16, -16, 33, 38, 51, 51, 67, 70, 70, 74, 83, 92, 92, 97, 103, 109, 109, 124, 129, 129, 135, 139, 139, 139, 149, 168, 168, 174, 174, 180, 191, 196, 209, 221, 221, 233, 257, 257, 275, 297, 297, 309, 311, 311, 345, 345, 352, 352, 358, 364, 376, 376, 378, 440, 440, 449, 450, 471, 471, 473, 511, 544, 710, 741, 741, 743, 743, 791, 792, 792, 814, 815, 828, 862, 875, 875, 913, 938], "ζ = 1/2": [-19, -19, 22, 31, 62, 62, 73, 76, 76, 77, 80, 80, 88, 102, 111, 111, 111, 115, 120, 120, 131, 131, 132, 132, 146, 167, 167, 171, 177, 177, 189, 191, 202, 217, 217, 227, 260, 260, 273, 300, 300, 306, 315, 315, 348, 350, 354, 354, 358, 364, 378, 378, 378, 439, 439, 443, 450, 463, 463, 473, 514, 544, 710, 741, 741, 743, 743, 791, 796, 796, 815, 817, 819, 858, 871, 871, 923, 941]}}, "density_of_states": {"bin_width_cm-1": 50, "percent_of_modes": [4, 12, 15, 7, 7, 7, 5, 9, 4, 6, 3, 0, 0, 0, 5, 5, 5, 3, 3], "percent_imaginary": 1.9}, "mean_frequency_cm-1": null, "zero_point_energy_meV_per_atom": null, "vibrational_entropy_J_per_K_mol_atoms": null, "isochoric_heat_capacity_J_per_K_mol_atoms": null}, "ground_state": {"method": "r²SCAN", "program": "our DFT code", "energy_above_hull_meV_per_atom": 9, "magnetic_order": "none"}, "notes_on_the_results": {"notes": ["There are imaginary modes at 5 of the 6 wavevectors that were calculated. The lowest calculated mode is 52i cm⁻¹ at A. It has 65% of its kinetic energy on O, 18% on Ba and 15% on Ge, and moves the atoms mostly perpendicular to c. O moves furthest. So the crystal would distort at 0 K, unless zero-point motion prevents it. Heat can make such a structure stable, which harmonic phonons can't show. The interpolation between the waves goes down to 70i cm⁻¹, which may be its own error.", "The sums over the modes don't count as values, since they need every mode to be real. With every imaginary mode, which is 1.9% of all, taken as a real one of the same size, the sums over the zone give a mean frequency of 349 cm⁻¹, a zero-point energy of 65.0 meV per atom, and at 298 K an entropy of 24.7 and a heat capacity of 19.1 J/(K·mol of atoms). The lowest gap in the spectrum runs from 489 to 506 cm⁻¹.", "The dispersion's lines are in the reciprocal axes of the conventional cell, and run from Γ up to the wave that doubles the primitive cell. A point with * is interpolated, which is least sure for the lowest branches, and can make a real mode imaginary. At ζ = 0 the longitudinal modes have their shift for that direction. A mode with * that lies below the lowest calculated one may be the interpolation's own error. Here the interpolation may well make the lowest modes too soft.", "The remaining notes are on the crystal's structure and ground state.", "The crystal's relaxation began in space group Cmm2 with 26 atoms in the primitive cell, and ended within 0.03 Å of the higher symmetry of space group P4bm."]}, "run_times": {"this_property": ["Our DFT code, r²SCAN single point (26 atoms, 32 k-points): 34 s on 4 vCPUs (AMD EPYC).", "Our DFT code, r²SCAN single point, 100 runs: from 12 s (26 atoms, 32 k-points) to 44 s (52 atoms, 16 k-points) on 16 vCPUs, summing to 41 min.", "Our DFT code, r²SCAN DFPT permittivity and Born charges with their ground state (26 atoms, 24 k-points): 2.3 min on 16 vCPUs (AMD EPYC).", "phonopy, phonon spectrum and thermal properties from given force constants (26 atoms): 5 s on 4 vCPUs (AMD EPYC).", "phonopy, phonon density of states from given force constants (26 atoms): 2 s on 4 vCPUs (AMD EPYC).", "phonopy, phonon dispersion from given force constants (26 atoms): 2 s on 4 vCPUs (AMD EPYC).", "Together these used 12 vCPU-hours."]}}